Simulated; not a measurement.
{"formula": "Mo5Pt3", "space_group": "Cmmm", "property": "relaxed structure and formation energy", "method": {"name": "r²SCAN", "program": "dft", "known_error": "On alloys and other crystals with few anions or none in our tests, it missed measured formation enthalpies by 0.05 eV per atom and volumes by 1.5% on average. Its competing phases and elements may have used any of our builds. Put on one zero, their energies agreed within 0.13 meV per atom in nine of ten, but about one magnetic run in fifty ended in another state."}, "notes": ["A learned potential took the relaxation's first steps, and DFT finished it. No distortion of lower symmetry was looked for, except any that an order of spins or orbitals brings, so the crystal may be unstable against one.", "The values with spin–orbit coupling rest on a further run, with no atom moved. All the others leave it out.", "The hull is built from a list of measured and predicted phases of these elements, in the same method. Most of those were relaxed by a learned potential and then loosely by DFT, which in a few left the potential's cell as it was.", "In our tests the cohesive energies of 22 transition metals missed by 0.4 eV per atom on average, and a compound carries its elements' errors in proportion.", "The states at the Fermi level are averaged over about 0.1 eV.", "A label such as Mo1 counts that element's sites, in the structure's order.", "The formation energy is relative to bcc Mo and fcc Pt.", "Our list of phases has no other structure of this formula, so none was compared."], "values": {"formation_energy_eV_per_atom": -0.198, "energy_above_hull_meV_per_atom": 63, "cohesive_energy_eV_per_atom": 5.85, "band_gap_eV": 0.0, "states_at_fermi_level_per_eV_per_atom": 0.66, "unenhanced_sommerfeld_coefficient_mJ_per_K2_per_mol_of_atoms": 1.57, "density_g_per_cm3": 14.48, "volume_Å3_per_atom": 15.27, "magnetic_order": "none", "formation_energy_with_spin_orbit_eV_per_atom": -0.197, "band_gap_with_spin_orbit_eV": 0.0, "states_at_fermi_level_with_spin_orbit_per_eV_per_atom": 0.67, "dimensions_of_bonding": 3, "is_polar": false, "nearest_neighbours_Å": {"Pt–Pt": 2.74, "Mo–Mo": 2.76, "Mo–Pt": 2.78}, "neighbours": {"Mo1": "4 Pt at 2.78 Å and 8 Mo (4 at 2.79 and 4 at 2.80 Å) [cuboctahedron]", "Mo2": "6 Mo (4 at 2.76 and 2 at 2.80 Å) and 6 Pt at 2.80 Å [cuboctahedron]", "Mo3": "6 Mo (4 at 2.76 and 2 at 2.79 Å) and 6 Pt (2 at 2.79, 2 at 2.80 and 2 at 2.82 Å) [cuboctahedron]", "Pt1": "4 Pt at 2.74 Å and 8 Mo at 2.80 Å [cuboctahedron]", "Pt2": "2 Pt at 2.74 Å and 10 Mo at 2.78 to 2.82 Å [cuboctahedron]"}, "lowest_mixture_of_other_formulas": [{"formula": "MoPt", "space_group": "Pmma", "share_of_atoms": 0.75, "formation_energy_eV_per_atom": -0.348, "structure_is_from": "the Materials Project"}, {"formula": "Mo", "share_of_atoms": 0.25}], "energy_above_that_mixture_meV_per_atom": 63}, "structure": {"cell": {"a": 7.819, "b": 8.036, "c": 3.889}, "sites": [["Mo", "2a", 0, 0, 0], ["Mo", "4e", 0.25, 0.25, 0], ["Mo", "4j", 0, 0.2491, 0.5], ["Pt", "2b", 0.5, 0, 0], ["Pt", "4h", 0.2539, 0, 0.5]], "relaxed_in": "r²SCAN", "before_relaxation": {"source": "a calculated one from the Alexandria database", "space_group": "Cmmm", "cell": {"a": 7.855, "b": 8.073, "c": 3.924}, "sites": [["Mo", "2a", 0, 0, 0], ["Mo", "4e", 0.25, 0.25, 0], ["Mo", "4j", 0, 0.2486, 0.5], ["Pt", "2b", 0.5, 0, 0], ["Pt", "4h", 0.2533, 0, 0.5]]}}, "notes_on_the_results": {"notes": ["The relaxed crystal is itself among the listed phases, one from Alexandria.", "No lower state came from starting with parallel or opposed spins."]}, "run_times": {"relaxation_and_ground_state": ["The learned potential PET-MAD, first guess at the structure, which DFT may not use (8 atoms): 13 s on 4 vCPUs (AMD EPYC).", "r²SCAN single point, 9 runs (8 atoms): from 7 s (250 k-points, light settings) to 18 s (250 k-points, spin-polarised, light settings) on 4 vCPUs (AMD EPYC), summing to 2.1 min.", "r²SCAN single point, 3 runs (16 atoms, spin-polarised, light settings): from 9 s (150 k-points) to 14 s (5×5×5 k-mesh) on 16 vCPUs (AMD EPYC), summing to 37 s.", "r²SCAN relaxation, 2 runs (8 atoms): 9 s (300 k-points, 6 steps) and 13 s (792 k-points, 4 steps) on 16 vCPUs (AMD EPYC).", "r²SCAN single point with band energies (8 atoms, 350 k-points, bands at 283 k-points): 9 s on 16 vCPUs (AMD EPYC).", "r²SCAN single point with density of states (8 atoms, 200 k-points, 1,600-point k-mesh for the density of states): 9 s on 16 vCPUs (AMD EPYC).", "r²SCAN+SOC single point with density of states (8 atoms, 200 k-points, 1,600-point k-mesh for the density of states): 28 s on 16 vCPUs (AMD EPYC).", "Together these used 37 vCPU-minutes."]}}